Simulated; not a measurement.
{"formula": "V3CrRh", "space_group": "C2/m", "property": "magnetocrystalline anisotropy and orbital moments", "method": {"name": "r²SCAN with spin–orbit coupling, in the projected form, by second variation, summed by tetrahedra, without the spins' canting", "program": "dft", "known_error": "On 20 ferromagnetic metals in our tests, given their measured structures and orders, it had the measured easy direction for 16 and the anisotropy constant within a factor of two for 10, but another order can reverse its sign. r²SCAN has no unique form for spins that can tilt. On 60 random magnets with small cells, in the DFT code but with smearing, older PAW data and coarser k-meshes, the spin–orbit part in its multicollinear form, which we trust less, differed from the projected form's by a median of 21%, and had the other sign for 6."}, "notes": ["In the calculated order, spins are opposed in all of the Cr–V2 pairs at 2.47 Å and in all of the Cr–V1 pairs at 2.50 Å. An element's sites are numbered as they come in the structure. The real crystal's pattern can be another.", "The anisotropy is for 0 K, and includes the dipolar energy. We haven't tested the orbital moments against measurements.", "The remaining notes are on the crystal's structure and ground state.", "r²SCAN puts the magnetic metals Cr, Fe and Co too low in energy beside many of their compounds, so one that has been made can seem unstable, most of all where that element is among its competing phases.", "r²SCAN can give a metal moments that are too large, or that the real one lacks, and can choose the wrong order."], "caution": "Some of these results are doubtful; see the notes after them.", "structure": {"cell": {"a": 12.551, "b": 4.13, "c": 5.289, "beta": 106.91}, "sites": [["V", "4i", 0.2042, 0, 0.3017], ["V", "4i", 0.3973, 0, 0.1067], ["V", "4i", 0.3997, 0, 0.6055], ["Cr", "4i", 0.2052, 0, 0.8047], ["Rh", "2a", 0, 0, 0], ["Rh", "2c", 0, 0, 0.5]], "relaxed_in": "r²SCAN", "starting_structure": "a calculated one from the Alexandria database"}, "values": {"anisotropy_constant_MJ_per_m3": 0.096, "anisotropy_energy_meV_per_magnetic_atom": 0.0098, "easy_axis": "[−0.21 0 1]", "hard_axis": "b", "direction_is_clear_of_the_k_point_error": true, "spin_magnetisation_T": 0.11, "orbital_moments_μB": {"spins along [−0.21 0 1]": {"V1": -0.011, "V2": -0.012, "V3": -0.005, "Cr": -0.003, "Rh1": 0.018, "Rh2": 0.017}, "spins along [0.62 0 1]": {"V1": -0.013, "V2": -0.014, "V3": -0.011, "Cr": -0.009, "Rh1": 0.018, "Rh2": 0.016}}}, "ground_state": {"method": "r²SCAN", "program": "dft", "energy_above_hull_meV_per_atom": 133, "magnetic_order": "ferrimagnetic", "kind_of_order_is_decided_in_this_method": false}, "notes_on_the_results": {"notes": ["Spin–orbit coupling is added to the collinear state by second variation. In r²SCAN the spin moments within atomic spheres are V1 −0.81, V2 −0.88, V3 0.82, Cr 1.49, Rh1 0.22, Rh2 −0.15 μB. The magnetic atoms are taken to be those of V1, V2, V3 and Cr.", "The easiest direction is [−0.21 0 1]. Spins along [0.62 0 1] cost 0.0098 meV per magnetic atom more, and along b, the hardest, 0.0241. The barrier between the first two is K = 0.096 MJ/m³, to within about 0.027 from the k-points and how they are summed.", "In meV per magnetic atom, the energy along [0.62 0 1] less that along [−0.21 0 1] is made of +0.0049 from spin–orbit coupling in second variation with smearing, +0.0056 from removing the smearing and −0.0007 from the dipolar fields between the atoms (without a sample's shape). Half the change in each element's spin–orbit energy is V −0.0086, Cr −0.0096, Rh +0.0229. That splits what two elements cause together equally between them, and would add up to the first part if second order were exact. The shares leave out what removing the smearing adds, so they are at best a rough guide to which element causes the anisotropy.", "Orbital moments are means over a site's atoms, projected on orthogonalised (Löwdin) atomic orbitals, in second variation, and positive where parallel to the atom's spin.", "The anisotropy field 2|K|/M would be 2.23 T and the hardness 3.21, but no field, magnetic hardness or energy product is given as a value where μ₀M is under 0.2 T.", "The elements' parts nearly cancel, so second variation may be far off a self-consistent result.", "The dipolar part is summed over the spin density of the run without spin–orbit coupling. It leaves out each atom's field on itself, taking an atom to be all the points that lie nearest to it.", "In its projected form, r²SCAN sees the spin density only along the direction that is being tested, so a tilt of the spins away from that direction has no exchange field. Symmetry lets the spins cant when they lie along some of these directions. The projected form leaves out the energy of that canting, which can exceed the whole anisotropy, and reverse its sign.", "The finest k-mesh has 2,520 points. The directions' energies are summed on it by tetrahedra, which have no smearing but converge more slowly with the k-mesh. The density, the spin and orbital moments and the elements' shares have a Gaussian smearing of 0.1 eV. The PAW data and the cutoff, of 528 eV, are the defaults of the DFT code.", "The remaining notes are on the crystal's structure and ground state.", "The magnetic order is undecided, since the lowest states are too close to rank with confidence."]}, "run_times": {"this_property": ["r²SCAN single point (10 atoms, 315 k-points, spin-polarised): 30 s on 8 vCPUs (Intel Xeon).", "NumPy and SciPy, dipolar sum over the spin density: 4 s on 8 vCPUs (Intel Xeon).", "r²SCAN single point with force-theorem magnetic anisotropy, continued from the converged state (10 atoms, 315 k-points, 2,520-point k-mesh for the non-self-consistent bands, spin-polarised): 4.9 min on 8 vCPUs (Intel Xeon).", "Together these used 43 vCPU-minutes."]}}